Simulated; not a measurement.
{"formula": "Ca2Ru2O7", "space_group": "Fd-3m", "property": "core-level shift in X-ray photoemission", "of": {"line": "Ru 3d", "reference": "ruthenium, in space group 194"}, "method": {"name": "r²SCAN without spin–orbit coupling, with a core electron taken out of one atom in a supercell of 88 atoms, and the valence electrons relaxed (ΔSCF). Our own script subtracts the reference crystal's result", "program": "VASP 6.6.1", "known_error": "Our only tests on magnets were ten lines of Fe, Co, Ni, NiO, Co₃Sn₂S₂, CuBi₂O₄ and VN (to which r²SCAN gives moments), of which divalent Cu's lay 1.5 eV below the measured one, and the others from 0.7 below to 0.4 above, while in ionic oxides without moments most lines were about 1 eV too high."}, "notes": ["Counted from the valence band's top, as the known error's measurements of such crystals are too, a shift tells as much of that top as of the atom's charge. Counted from the Fermi level, as most spectra are, the line would lie higher by up to that top's real distance from the conduction band. The top is r²SCAN's, whose error differs between kinds of state, so a small shift between two crystals with unlike tops may be the functional's.", "A positive shift is a higher binding energy than the reference's. The initial-state part is from the level's depth in the ground state, and the screening part is positive where the hole is screened less well than in the reference. Satellites, vibrations and surfaces are left out.", "The level's depth is from the crystal's own cell, and the screening part from two runs of the supercell with the same settings, with the hole and without. There the hole's atom is a species of its own, and the others may have softer PAW files.", "The reference was calculated at its measured structure.", "The remaining notes are on the crystal's structure and ground state.", "A real form can lie above another if it is made at high pressure or temperature. DFT can also misrank two forms, as r²SCAN puts rutile above anatase, and hcp Co above bcc.", "r²SCAN can choose the wrong magnetic order, or give one to a crystal that really has none."], "caution": "Some of these results are doubtful; see the notes after them.", "structure": {"origin_choice": 2, "cell": {"a": 10.196}, "sites": [["Ca", "16c", 0, 0, 0], ["Ru", "16d", 0.5, 0.5, 0.5], ["O", "8a", 0.125, 0.125, 0.125], ["O", "48f", 0.4311, 0.125, 0.125]], "relaxed_in": "r²SCAN", "starting_structure": "a calculated one from the Materials Project"}, "values": {"binding_energy_shift_eV": null, "counted_from": "the valence band's top", "reference_counted_from": "the Fermi level"}, "ground_state": {"method": "r²SCAN", "program": "our DFT code", "energy_above_hull_meV_per_atom": 9, "magnetic_order": "antiferromagnetic"}, "notes_on_the_results": {"notes": ["Without any hole, VASP's electrons ended with other moments or a much narrower gap, and so not in the crystal's own state. These numbers are that other state's, and aren't counted as this crystal's values.", "These are the figures that aren't counted. Ru: 281.81 eV, which is 1.81 higher than in ruthenium: +1.96 from the level's depth in the ground state, and −0.14 from the screening of the hole.", "The spins were started in the crystal's antiferromagnetic order. The reference, ruthenium, is calculated with no moments allowed, so any shift includes what the moments themselves do. The calculated moment on Ru, if it is real, would split the line into a multiplet. That is left out, since the level is averaged over both spins, so a spectrum's tallest peak may lie elsewhere.", "The permittivity couldn't be calculated, so the supercell is left charged, with no correction for that. The energies may be too low by 0.1 to 0.3 eV.", "The remaining notes are on the crystal's structure and ground state.", "The crystal lies 9 meV per atom above another structure of this formula, one built by analogy with a form of Ca₂Os₂O₇, in space group Ima2.", "In its magnetic order, a distortion shifts atoms by up to 0.05 Å, which is averaged out in the structure that is given.", "Without a U, the gap in r²SCAN of a compound with moments on an open d shell can be several times too narrow.", "The ground state leaves out spin–orbit coupling, which is strong on Ru, and can change or remove the moments, and with them the order and any gap."]}, "run_times": {"this_property": ["Our DFT code, PBEsol+U DFPT permittivity and Born charges with their ground state (44 atoms, 64 k-points, 240-point k-mesh for the field's response in a reduced basis, spin-polarised): 26 min on 32 vCPUs (Intel Xeon).", "Its runs, timed or not, include those on its reference."]}}